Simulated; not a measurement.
{"material": "amorphous Sn₀.₇Hf₀.₃O₂ on GaN", "family": "amorphous insulators on GaN and silicon carbide", "design": {"channel": "GaN", "host": "Sn", "guest": "Hf", "share": 0.3, "nitrogen": 0}, "what": "one cell of amorphous Sn₀.₇Hf₀.₃O₂", "formula": "Hf11Sn25O72", "method": "Quenched from the melt with the learned potential PET-MAD, which also gave the vibrations, and relaxed with its cell in r²SCAN (our DFT code). The gap with vibrations is from one snapshot, so its difference from the gap at rest is noisy. A gap is at Γ. It passes over one filled level for every 20 anions, and up to as many empty ones that are spread over fewer than ten atoms. The optical permittivity is from r²SCAN in VASP.", "check_against_measurements": {"summary": "Barriers for holes were compared with 18 photoemission values from three groups, mostly of simple oxides on GaN. A change of insulator within one group's values was 0.63 eV off, against 1.03 eV for predicting no change, but among the metal oxides alone it was hardly better than predicting no change. Barriers for electrons failed the same check (1.6 eV off, no better than no change), and oxynitrides, the interface's own dipole and the other properties are unchecked.", "properties": {"barrier for holes": {"bar": "missed, with an error in a change of 0.63 eV, where 0.5 was allowed and predicting no change gives 1.03", "least_change_taken_as_resolved": "0.65 eV"}}, "failed": {"barrier for electrons": "an error in a change of 1.63 eV, against a bar of 0.50 and 1.60 for predicting no change"}}, "known_limit": "Against 12 measured cases on GaN and SiC, ten of this method's conduction edges were within about 0.8 eV, as often high as low. MgO's was about 3 eV too low, and that of an oxide of Al and Ti 1.5 eV too high. So a change in the barrier for electrons between insulators was no better than predicting none.", "caveats": ["By our own rule, a cell is partly crystallised if its cations' strongest Bragg peak is over half a perfect crystal's. Glassy ones have 0.15 to 0.4 of it, and some lie between.", "The hybrid's gaps of these glasses can miss those of real films by about 2 eV either way. Silica's is 9.9 eV against a measured 8.9 (Afanas'ev and Stesmans, 2000), and MgO's barriers on GaN are 2.3 eV for holes and 0.1 for electrons, against a measured 1.2 and 2.8 (Supardan and colleagues, 2019)."], "quench_ps": 15.0, "partly_crystallised": false, "density_g_cm3": 7.307, "optical_permittivity_zz": 4.201, "gap_ev": {"r2scan": 2.158, "hse06": 3.178, "dielectric_dependent_pbe0": 3.803, "dielectric_dependent_pbe0_with_vibrations": 3.599}, "cations": {"Hf": {"anions_around": 7.091, "median_bond_angstrom": 2.136}, "Sn": {"anions_around": 5.76, "median_bond_angstrom": 2.069}}, "largest_force_left_ev_angstrom": 0.042, "structure_from_learned_potential": {"lattice_angstrom": [[11.141, 0.0, 0.0], [0.0, 11.141, 0.0], [0.0, 0.0, 11.141]], "sites_fractional": [["O", 0.8027, 0.2283, 0.1836], ["O", 0.313, 0.4546, 0.3685], ["Hf", 0.4722, 0.7674, 0.3558], ["O", 0.7171, 0.0849, 0.9987], ["O", 0.3508, 0.7293, 0.4805], ["O", 0.111, 0.626, 0.9026], ["O", 0.1433, 0.8959, 0.4173], ["O", 0.815, 0.5202, 0.4593], ["O", 0.0011, 0.2143, 0.0593], ["Sn", 0.9678, 0.6979, 0.6], ["O", 0.199, 0.1273, 0.0139], ["Sn", 0.0216, 0.2103, 0.7794], ["O", 0.9132, 0.8793, 0.5869], ["O", 0.0453, 0.4558, 0.05], ["O", 0.12, 0.8795, 0.7234], ["O", 0.325, 0.5274, 0.724], ["O", 0.4489, 0.0231, 0.7675], ["O", 0.4214, 0.2622, 0.7676], ["Sn", 0.7339, 0.8986, 0.0481], ["O", 0.6574, 0.9695, 0.2049], ["O", 0.35, 0.1211, 0.3123], ["O", 0.3058, 0.9235, 0.9387], ["Sn", 0.1834, 0.0597, 0.3295], ["Sn", 0.481, 0.019, 0.5885], ["Sn", 0.9407, 0.9204, 0.7785], ["Hf", 0.5023, 0.3035, 0.9658], ["O", 0.6296, 0.2146, 0.8338], ["O", 0.5274, 0.9475, 0.4222], ["Sn", 0.0085, 0.8381, 0.3057], ["O", 0.7165, 0.4898, 0.6782], ["Sn", 0.2727, 0.3541, 0.7508], ["Sn", 0.4193, 0.5015, 0.2237], ["Sn", 0.9888, 0.4924, 0.8715], ["Hf", 0.6413, 0.5737, 0.5131], ["Hf", 0.7444, 0.6519, 0.77], ["O", 0.1434, 0.6737, 0.5801], ["O", 0.9823, 0.0697, 0.3408], ["O", 0.0452, 0.8836, 0.9344], ["O", 0.1172, 0.9539, 0.1939], ["Hf", 0.6106, 0.0307, 0.8549], ["O", 0.4156, 0.6823, 0.1991], ["O", 0.4916, 0.5821, 0.3944], ["Sn", 0.4596, 0.6227, 0.805], ["Hf", 0.805, 0.0641, 0.2694], ["O", 0.6236, 0.6568, 0.9089], ["O", 0.0402, 0.4468, 0.4009], ["O", 0.8153, 0.4872, 0.1927], ["Hf", 0.3497, 0.541, 0.531], ["Hf", 0.1663, 0.3095, 0.0705], ["O", 0.1697, 0.255, 0.243], ["Sn", 0.7461, 0.8748, 0.5086], ["O", 0.7748, 0.701, 0.5922], ["O", 0.3679, 0.6768, 0.9434], ["Sn", 0.6783, 0.2257, 0.4692], ["O", 0.4718, 0.1236, 0.9793], ["O", 0.6393, 0.3903, 0.3952], ["O", 0.2156, 0.7692, 0.0701], ["O", 0.7643, 0.9033, 0.8589], ["Sn", 0.1448, 0.6093, 0.0843], ["Sn", 0.7175, 0.5822, 0.0543], ["O", 0.9458, 0.0838, 0.888], ["O", 0.3139, 0.986, 0.5515], ["O", 0.5014, 0.4589, 0.5845], ["O", 0.1153, 0.3668, 0.8371], ["O", 0.0069, 0.2927, 0.6163], ["O", 0.5727, 0.6705, 0.6755], ["Sn", 0.9274, 0.5512, 0.3154], ["Sn", 0.9622, 0.141, 0.5048], ["O", 0.2443, 0.3882, 0.5697], ["O", 0.7681, 0.061, 0.4601], ["O", 0.7694, 0.74, 0.1128], ["O", 0.2583, 0.4799, 0.1363], ["O", 0.8574, 0.2732, 0.4337], ["Sn", 0.5018, 0.0449, 0.2687], ["O", 0.7415, 0.2764, 0.6307], ["Hf", 0.6677, 0.3546, 0.2175], ["Hf", 0.2018, 0.7887, 0.8677], ["O", 0.5574, 0.892, 0.9834], ["Sn", 0.0449, 0.0292, 0.041], ["O", 0.8304, 0.5606, 0.9146], ["Sn", 0.2328, 0.8313, 0.5832], ["O", 0.4848, 0.3375, 0.1554], ["O", 0.5303, 0.1923, 0.5645], ["O", 0.6858, 0.3555, 0.0254], ["O", 0.6233, 0.1753, 0.3011], ["Sn", 0.8683, 0.4021, 0.5847], ["O", 0.6382, 0.7453, 0.4269], ["O", 0.8922, 0.3232, 0.855], ["Sn", 0.322, 0.0952, 0.8809], ["O", 0.8377, 0.8825, 0.3395], ["O", 0.6403, 0.9526, 0.6481], ["O", 0.145, 0.1712, 0.4693], ["O", 0.9534, 0.5275, 0.6884], ["O", 0.9145, 0.737, 0.7739], ["O", 0.3165, 0.3245, 0.9593], ["O", 0.9548, 0.0787, 0.6705], ["Hf", 0.5818, 0.3389, 0.7058], ["O", 0.0236, 0.6724, 0.2058], ["O", 0.9616, 0.6976, 0.4168], ["Sn", 0.3998, 0.8136, 0.0585], ["O", 0.4156, 0.8968, 0.2177], ["O", 0.2018, 0.17, 0.7629], ["O", 0.5285, 0.448, 0.849], ["Sn", 0.8245, 0.2313, 0.9996], ["O", 0.5957, 0.5288, 0.1731], ["O", 0.8878, 0.975, 0.1258], ["Sn", 0.1784, 0.3385, 0.405], ["O", 0.3263, 0.7664, 0.7323]]}, "structure_after_r2scan": {"lattice_angstrom": [[11.135, -0.049, 0.025], [-0.049, 11.136, 0.244], [0.025, 0.244, 11.154]], "sites_fractional": [["O", 0.8082, 0.2343, 0.1868], ["O", 0.316, 0.4488, 0.369], ["Hf", 0.4709, 0.7686, 0.353], ["O", 0.7139, 0.0925, 0.0159], ["O", 0.3499, 0.7266, 0.4807], ["O", 0.1088, 0.6303, 0.9013], ["O", 0.1455, 0.8978, 0.4174], ["O", 0.8149, 0.5168, 0.4566], ["O", 0.0047, 0.2157, 0.06], ["Sn", 0.9673, 0.7039, 0.6024], ["O", 0.2033, 0.1314, 0.0115], ["Sn", 0.0211, 0.2137, 0.78], ["O", 0.9128, 0.8827, 0.5833], ["O", 0.0454, 0.4549, 0.05], ["O", 0.1147, 0.8719, 0.7202], ["O", 0.3255, 0.5295, 0.7199], ["O", 0.4606, 0.0243, 0.7714], ["O", 0.4174, 0.2572, 0.7711], ["Sn", 0.7373, 0.9025, 0.0561], ["O", 0.6583, 0.9644, 0.2136], ["O", 0.3501, 0.1187, 0.311], ["O", 0.3067, 0.9265, 0.9346], ["Sn", 0.1803, 0.066, 0.3267], ["Sn", 0.4835, 0.0069, 0.591], ["Sn", 0.9366, 0.9211, 0.7798], ["Hf", 0.504, 0.309, 0.97], ["O", 0.6306, 0.2212, 0.8423], ["O", 0.5168, 0.9434, 0.4201], ["Sn", 0.0129, 0.8385, 0.306], ["O", 0.7131, 0.4781, 0.6717], ["Sn", 0.273, 0.3577, 0.7567], ["Sn", 0.4193, 0.5011, 0.222], ["Sn", 0.9894, 0.4936, 0.8721], ["Hf", 0.6405, 0.5695, 0.5061], ["Hf", 0.743, 0.6358, 0.7629], ["O", 0.1404, 0.6727, 0.5855], ["O", 0.9835, 0.0742, 0.3401], ["O", 0.0464, 0.8882, 0.9315], ["O", 0.1193, 0.9564, 0.1938], ["Hf", 0.6113, 0.0392, 0.8704], ["O", 0.4167, 0.6832, 0.1978], ["O", 0.4895, 0.5817, 0.3904], ["Sn", 0.4571, 0.6256, 0.8023], ["Hf", 0.806, 0.065, 0.2681], ["O", 0.626, 0.6568, 0.9023], ["O", 0.0444, 0.446, 0.3917], ["O", 0.8149, 0.4917, 0.1939], ["Hf", 0.3507, 0.5364, 0.5279], ["Hf", 0.1679, 0.3103, 0.0709], ["O", 0.171, 0.2537, 0.2461], ["Sn", 0.7467, 0.8686, 0.5038], ["O", 0.7767, 0.6947, 0.5857], ["O", 0.3711, 0.6784, 0.9439], ["Sn", 0.678, 0.2206, 0.4689], ["O", 0.4695, 0.1268, 0.9857], ["O", 0.6381, 0.3877, 0.3941], ["O", 0.2148, 0.7688, 0.0675], ["O", 0.7658, 0.9252, 0.8661], ["Sn", 0.1424, 0.6086, 0.0841], ["Sn", 0.7191, 0.5873, 0.0521], ["O", 0.9445, 0.0893, 0.892], ["O", 0.3133, 0.986, 0.5639], ["O", 0.4997, 0.4519, 0.5798], ["O", 0.114, 0.3692, 0.8381], ["O", 0.0068, 0.2959, 0.6157], ["O", 0.5729, 0.6606, 0.6686], ["Sn", 0.928, 0.5534, 0.3157], ["Sn", 0.9604, 0.1379, 0.5047], ["O", 0.2423, 0.3869, 0.5728], ["O", 0.7699, 0.059, 0.4564], ["O", 0.7762, 0.7399, 0.1101], ["O", 0.2576, 0.4807, 0.1374], ["O", 0.8578, 0.2737, 0.4373], ["Sn", 0.5003, 0.0448, 0.2643], ["O", 0.7387, 0.2671, 0.6313], ["Hf", 0.6701, 0.3565, 0.2181], ["Hf", 0.2024, 0.7925, 0.8666], ["O", 0.56, 0.8936, 0.9929], ["Sn", 0.0482, 0.0308, 0.038], ["O", 0.8287, 0.5536, 0.9156], ["Sn", 0.2327, 0.8284, 0.5814], ["O", 0.4838, 0.3395, 0.1573], ["O", 0.5315, 0.1827, 0.5675], ["O", 0.6859, 0.3568, 0.0271], ["O", 0.6239, 0.1737, 0.2997], ["Sn", 0.8646, 0.3982, 0.5874], ["O", 0.6385, 0.7429, 0.4194], ["O", 0.8914, 0.3262, 0.8535], ["Sn", 0.3268, 0.0994, 0.8764], ["O", 0.8423, 0.8814, 0.3392], ["O", 0.6408, 0.9331, 0.6361], ["O", 0.1438, 0.1678, 0.473], ["O", 0.9401, 0.5312, 0.6926], ["O", 0.9, 0.7409, 0.7745], ["O", 0.3173, 0.3367, 0.9568], ["O", 0.9534, 0.0802, 0.6745], ["Hf", 0.5789, 0.3317, 0.7026], ["O", 0.0245, 0.6743, 0.2041], ["O", 0.9671, 0.6952, 0.4177], ["Sn", 0.3986, 0.8138, 0.0576], ["O", 0.4133, 0.8976, 0.2138], ["O", 0.1996, 0.1733, 0.764], ["O", 0.5261, 0.4471, 0.8422], ["Sn", 0.8269, 0.2353, 0.0031], ["O", 0.5948, 0.5297, 0.1682], ["O", 0.8914, 0.9772, 0.1279], ["Sn", 0.1783, 0.3366, 0.4084], ["O", 0.329, 0.7693, 0.7328]]}, "run_times": ["r²SCAN and HSE06 on the channel's crystal in our DFT code (4 atoms): 11 s on 16 vCPUs (Intel Xeon).", "melt, quench and vibrations of the glass with PET-MAD, 6 runs (108 atoms): 1,080 to 2,006 s each on 4 vCPUs (AMD EPYC, Intel Xeon).", "r²SCAN relaxation of the glass in our DFT code, 6 runs (108 atoms): 212 to 473 s each on 16 vCPUs (Intel Xeon).", "levels of the glass in our DFT code, once with HSE06 and twice with dielectric-dependent PBE0, 6 runs (108 atoms): 682 to 1,866 s each on 16 vCPUs (Intel Xeon).", "melt and quench of the insulator on the channel with PET-MAD, 10 runs (288 atoms): 807 to 1,310 s each on 16 vCPUs (AMD EPYC, Intel Xeon).", "r²SCAN relaxation of the stack in our DFT code, 10 runs (378 atoms): 413 to 1,434 s each on 16 vCPUs (Intel Xeon)."]}